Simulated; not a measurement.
{"formula": "K2PuSi2O6", "space_group": "R-3m", "property": "band gap", "method": {"name": "HSE06, without phonons or spin–orbit coupling", "program": "dft", "known_error": "We have no test on such magnets, and in our tests on four magnetic dioxides of actinides HSE06 missed the measured gap by 0.3 eV on average."}, "notes": ["Whether the gap is direct is judged in the zone of the magnetic cell, which is twice as large as the crystal's primitive cell and folds its bands.", "Spin–orbit coupling, which is left out, splits a partly filled f shell, and may change this gap markedly.", "The remaining notes are on the crystal's structure and ground state.", "A partly filled 5f shell has several states in r²SCAN, and a calculation can end in one that is up to 0.1 eV per atom above the lowest, with another gap and another ranking of the magnetic orders.", "r²SCAN puts the filled 5f levels of plutonium too high and the empty ones too low, so the real gap may be much wider than r²SCAN's, as it was by 1.5 to 2 eV in our tests of three dioxides.", "r²SCAN can choose the wrong magnetic order, or give one to a crystal that really has none."], "caution": "The crystal's structure or ground state is in some doubt; see the notes after the results.", "structure": {"cell": {"a": 5.814, "c": 17.85}, "sites": [["K", "6c", 0, 0, 0.2206], ["Pu", "3a", 0, 0, 0], ["Si", "6c", 0, 0, 0.4347], ["O", "18h", 0.1549, 0.8451, 0.5926]], "relaxed_in": "r²SCAN", "starting_structure": "a calculated one from the Alexandria database"}, "values": {"band_gap_eV": 2.75, "gap_type": "indirect, but nearly direct", "least_direct_gap_eV": 2.77, "band_gap_with_spin_orbit_eV": null}, "ground_state": {"method": "r²SCAN", "program": "dft", "energy_above_hull_meV_per_atom": 93, "band_gap_eV": 1.13, "band_gap_with_spin_orbit_eV": 1.02, "magnetic_order": "antiferromagnetic"}, "notes_on_the_results": {"notes": ["HSE06 with spin–orbit coupling isn't set up here for magnets. The change that the coupling makes in r²SCAN would leave a gap of 2.64 eV, but what it does to this partly filled shell there needn't hold in HSE06.", "The remaining notes are on the crystal's structure and ground state.", "The ground state's moments on plutonium are the spins alone, without the orbital moments that spin–orbit coupling brings. The real moments on plutonium, and their order, may be quite different, or they may vanish.", "In its magnetic order, a distortion strains the crystal by up to 0.6%, which is averaged out in the structure that is given.", "A run with spin–orbit coupling can settle in several states, so it was started both afresh and from the saved density of a run without the coupling. The start from the density gives the values with the coupling, since it ended 24 meV per Pu atom below the fresh start, which had a gap of 1.15 eV. These starts can't rule out a still lower state. Each run that read the density was on the DFT code, and its time includes a repeat of the run that saved it."]}, "run_times": {"this_property": ["HSE06 single point with band energies, 2 runs (22 atoms, 24 k-points, bands at 3 k-points, spin-polarised): 6.6 to 7.2 min each on 16 vCPUs (Intel Xeon).", "PBEsol+U single point, 2 runs (22 atoms, 15 k-points, spin-polarised): 18 to 23 s each on 4 vCPUs (Intel Xeon).", "PBEsol+U search for the lowest filling of the orbitals (22 atoms, 15 k-points, spin-polarised, light settings): 58 s on 4 vCPUs (Intel Xeon).", "Together these used 3.8 vCPU-hours."]}}